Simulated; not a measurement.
{"formula": "ZrPdSn", "space_group": "F-43m", "property": "Seebeck coefficient against doping and temperature", "of": {"carriers": "holes"}, "method": {"name": "Boltzmann equation at a constant relaxation time, on HSE06's bands with spin–orbit coupling, as our own script fitted them to its levels and r²SCAN's", "program": "The DFT code and BoltzTraP2 26.3.1", "known_error": "In our tests on 16 doped crystals with gaps under 1 eV in r²SCAN, it missed 66 measured coefficients by 20 μV/K in the median, and nine in ten by under 70."}, "notes": ["BoltzTraP2 interpolated the bands from 138 k-points that symmetry leaves distinct, and misses further points near the edges by about 1 meV.", "In an intermetallic compound of a transition metal, HSE06 can make the gap far too wide.", "The undoped values hang on the gap, and the coefficient above all on the assumption that electrons and holes have the same relaxation time. At 300 K they hold only for a perfect crystal, since a real one's defects can outnumber so few carriers. At 300 K the coefficient can be tens of μV/K off, since the sums count no state over 18 kT from the Fermi level.", "Each mass is that of one parabolic band with as many holes and the same conductivity or Seebeck coefficient. Those are of the holes alone, and count the undoped crystal's own among them.", "While one sign of carrier conducts, the coefficient depends on how the relaxation time changes with energy, and not on its length. The second set of values has scattering in proportion to the density of states, which in doped crystals missed measurements by more, nearly always falling short, and sometimes had the wrong sign.", "Doping only moves the Fermi level in the static crystal's bands, which is crude at 10²¹ per cm³. Phonon drag and polarons are left out, and whether the crystal can be so doped or so heated isn't calculated.", "The remaining notes are on the crystal's structure and ground state.", "In an intermetallic compound, boride, carbide or silicide of a transition metal, the gap in r²SCAN can be too wide as well as too narrow."], "caution": "Some of these results are doubtful; see the notes after them.", "structure": {"cell": {"a": 6.357}, "sites": [["Zr", "4a", 0, 0, 0], ["Pd", "4c", 0.25, 0.25, 0.25], ["Sn", "4b", 0.5, 0.5, 0.5]], "relaxed_in": "r²SCAN", "starting_structure": "a calculated one from the Materials Project"}, "values": {"net_doping_per_cm3": [1e+18, 1e+19, 1e+20, 1e+21], "seebeck_coefficient_microvolt_per_K": {"300 K": [555, 358, 176, 56], "600 K": [484, 455, 265, 104], "900 K": [-68, 298, 316, 142]}, "seebeck_coefficient_with_scattering_by_density_of_states_microvolt_per_K": {"300 K": [496, 301, 129, 35], "600 K": [383, 397, 211, 67], "900 K": [-160, 190, 257, 94]}, "conductivity_over_relaxation_time_1e18_per_ohm_m_s": {"300 K": [0.032, 0.32, 3.2, 32], "600 K": [0.039, 0.32, 3.2, 32], "900 K": [0.34, 0.44, 3.2, 31]}, "undoped_seebeck_coefficient_microvolt_per_K": {"300 K": -337, "600 K": -179, "900 K": -123}, "undoped_seebeck_coefficient_with_scattering_by_density_of_states_microvolt_per_K": {"300 K": -460, "600 K": -276, "900 K": -202}, "undoped_conductivity_over_relaxation_time_1e18_per_ohm_m_s": {"300 K": 1.9e-05, "600 K": 0.025, "900 K": 0.35}, "undoped_carriers_of_each_sign_per_cm3": {"300 K": 220000000000000.0, "600 K": 2.9e+17, "900 K": 4.2e+18}, "fermi_level_below_the_valence_band_top_eV": {"300 K": [-0.1, -0.04, 0.04, 0.21], "600 K": [-0.25, -0.14, -0.01, 0.2], "900 K": [-0.32, -0.25, -0.07, 0.17]}, "conductivity_mass_in_electron_masses": {"300 K": [0.87, 0.87, 0.88, 0.88], "600 K": [0.88, 0.88, 0.89, 0.89], "900 K": [0.89, 0.89, 0.9, 0.91]}, "seebeck_mass_in_electron_masses": {"300 K": [1.6, 1.6, 1.7, 1.9], "600 K": [1.8, 1.8, 1.8, 1.9], "900 K": [1.8, 1.8, 1.8, 1.9]}, "highest_power_factor_over_relaxation_time_1e10_W_per_m_K2_s": {"300 K": 11, "600 K": 35, "900 K": 62}, "doping_at_that_power_factor_per_cm3": {"300 K": 5e+20, "600 K": 7e+20, "900 K": 1e+21}, "seebeck_coefficient_at_that_power_factor_microvolt_per_K": {"300 K": 84, "600 K": 122, "900 K": 142}, "with_a_coefficient_of_at_least_100_microvolt_per_K": {"highest_power_factor_over_relaxation_time_1e10_W_per_m_K2_s": {"300 K": 11}, "doping_at_that_power_factor_per_cm3": {"300 K": 3e+20}, "seebeck_coefficient_at_that_power_factor_microvolt_per_K": {"300 K": 101}}, "gap_of_these_bands_eV": 0.63}, "ground_state": {"method": "r²SCAN", "program": "dft", "energy_above_hull_meV_per_atom": 0, "magnetic_order": "none"}, "notes_on_the_results": {"notes": ["The bands are r²SCAN's, corrected by a fit to HSE06's own levels at 58 k-points. Near the edges the fit misses a point that is left out of it by about 1 meV, on average.", "The bands have a gap of 0.63 eV, against a gap of 0.53 eV in r²SCAN with spin–orbit coupling.", "Within 0.3 eV of their top, the valence bands have maxima at Γ (one valley, shared by 2 bands) and at Γ (one valley, 0.12 eV lower).", "The undoped crystal's own electrons and holes change the coefficient by 10 μV/K or more up to 10¹⁸ per cm³ at 600 K and up to 10¹⁹ at 900 K, and the second set's often at heavier doping and lower temperature too. Those values, of which some even have their sign reversed, hang on the gap, and on giving electrons and holes the same relaxation time.", "The highest power factor is sought among the dopings of 10¹⁷ to 10²¹ per cm³ that give the coefficient the carriers' own sign, and leave the Fermi level within 0.5 eV of the gap. At 900 K it is still rising at one of those limits. At 300 K its coefficient is under 100 μV/K in size, so the carriers' own conduction of heat would leave a poor thermoelectric.", "The remaining notes are on the crystal's structure and ground state.", "Learned potentials relaxed some other structures of this formula and put them higher, and DFT didn't calculate them, so one may still be lower."]}, "run_times": {"this_property": ["r²SCAN+SOC single point with band energies, 4 runs (3 atoms, 7×7×7 k-mesh): from 13 s (bands at 10 k-points) to 28 s (bands at 87 k-points) on 4 vCPUs (Intel Xeon), summing to 81 s.", "Gaussian-process model of a hybrid's correction to the bands, 3 runs: 1 to 2 s each on 4 vCPUs (AMD EPYC), summing to 5 s.", "HSE06+SOC single point with band energies, 2 runs (3 atoms, 5×5×5 k-mesh, light settings): 71 s (bands at 28 k-points) and 76 s (bands at 20 k-points) on 16 vCPUs (Intel Xeon).", "BoltzTraP2, band interpolation and Boltzmann transport (3 atoms, 10 bands, 138 irreducible k-points): 12 s on 4 vCPUs (AMD EPYC).", "BoltzTraP2, band interpolation and search for valleys (3 atoms, 10 bands, 138 irreducible k-points): 7 s on 4 vCPUs (AMD EPYC).", "Together these used 46 vCPU-minutes."]}}